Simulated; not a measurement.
{"formula": "Ba4SrPt", "space_group": "Cmcm", "property": "orbital make-up of the electronic states", "method": {"name": "r²SCAN, with Löwdin's projections of the states", "program": "our DFT code", "known_error": "In our tests on 61 crystals, our DFT code and VASP agreed within 0.05 eV on a centre and 1 point on a share nine times in ten, but another choice of orbitals often changes a share by 10 to 60% of itself, and typically moves a centre by 0.1 eV, or by 0.3 for an early metal's d and 0.7 for a metal's p."}, "notes": ["Our DFT code projects the states on free atoms' orbitals, made orthogonal by Löwdin's method, and our own script averages over energy, so counts and shares are approximate.", "The values leave out spin–orbit coupling.", "The remaining notes are on the crystal's structure and ground state.", "r²SCAN can give a metal moments that are too large, or that the real one lacks, and can choose the wrong order."], "caution": "Some of these results are doubtful; see the notes after them.", "values": {"filled_shells": null, "shares_at_the_fermi_level_percent": null}, "structure": {"cell": {"a": 6.557, "b": 22.405, "c": 8.961}, "sites": [["Ba", "4a", 0, 0, 0], ["Ba", "4c", 0, 0.3992, 0.25], ["Ba", "8f", 0, 0.1941, 0.5087], ["Sr", "4c", 0, 0.6121, 0.25], ["Pt", "4c", 0, 0.9023, 0.25]], "relaxed_in": "r²SCAN", "starting_structure": "a calculated one from the Alexandria database"}, "ground_state": {"method": "r²SCAN", "program": "our DFT code", "energy_above_hull_meV_per_atom": 35, "magnetic_order": "ferromagnetic", "kind_of_order_is_decided_in_this_method": false}, "notes_on_the_results": {"notes": ["A run for this analysis departs from the ground state's: a moment differs by 0.23 μB. So one of the two isn't converged, or they are in different states. For that reason its figures, which follow, don't count as the crystal's values. Filled states per atom, of the shells that this analysis covers, with their centre, and in brackets their mean energies around the 10% and the 90% mark: Ba 5p, 6.0 electrons at −14.50 eV (−14.77 to −14.30); Pt 5d, 9.5 electrons at −3.07 eV (−3.26 to −2.79). Energies are from the Fermi level, and states are counted down to −12 eV, or −17 for Ba 5p. A shell may have gaps between its marks, and a little weight in a distant band can pull either one far out.", "A run for this analysis departs from the ground state's: a moment differs by 0.23 μB. So one of the two isn't converged, or they are in different states. For that reason its figures, which follow, don't count as the crystal's values. States at the Fermi level, per eV and per atom of each element: Ba 5d 0.654, Sr 4d 0.825 and Pt 5d 0.045. So the states there are 61% Ba 5d, 19% Sr 4d, 1% Pt 5d and 19% in other orbitals. The d shells of Ba and Sr are wide enough to take in part of their neighbours' states, so their shares can be too high. All the states, of both spins, per eV and atom: 0.720 at the Fermi level. Below it they average 0.810 over 0.3 eV and 0.691 over 1.5 eV, and above it 0.974 and 1.554. Within 1.5 eV of the Fermi level, and averaged over about 0.1 eV, that density is highest (2.16) at +0.50 eV. It is lowest (0.067) at −1.30 eV.", "The remaining notes are on the crystal's structure and ground state.", "The magnetic order is undecided, since no order with opposed spins was tried."]}, "run_times": {"this_property": ["Our DFT code, r²SCAN single point with density of states, 4 runs (12 atoms, 968-point k-mesh for the density of states, spin-polarised): from 7.2 min (144 k-points) to 20 min (486 k-points) on 16 vCPUs (Intel Xeon), summing to 54 min.", "Of these, the runs added for the analysis of the shells (methods run: r²SCAN) used 7.1 vCPU-hours.", "Of these, the runs added for the analysis of the Fermi level (methods run: r²SCAN) used 7.2 vCPU-hours.", "A calculation may also rest on runs that weren't added for it."]}}